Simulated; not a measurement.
{"formula": "BaCdO2", "space_group": "Pnma", "property": "spin–orbit splittings at the band edges", "method": {"name": "r²SCAN with spin–orbit coupling", "program": "dft", "known_error": "In our tests on 11 semiconductors with no atom heavier than tellurium, r²SCAN's split-off energies were typically 5% under the measured ones (in Carrier and Wei, arXiv:cond-mat/0403409), while its gaps are usually too narrow, and its spin splittings have had only one test against measurement (Sakano et al., arXiv:1205.3005)."}, "notes": ["The bands, and so the gap, were made self-consistent with spin–orbit coupling, with no atom moved.", "The crystal has an inversion, which with time reversal keeps every level twofold, so no band's spins are split.", "Coordinates of k are in the reciprocal axes of the conventional cell.", "The remaining notes are on the crystal's structure and ground state.", "The gap of an oxide of Zn, Cd, In or tetravalent Sn in r²SCAN is often half the real one."], "structure": {"cell": {"a": 6.162, "b": 3.67, "c": 11.968}, "sites": [["Ba", "4c", 0.1024, 0.25, 0.1425], ["Cd", "4c", 0.4072, 0.25, 0.8931], ["O", "4c", 0.1451, 0.25, 0.749], ["O", "4c", 0.2192, 0.25, 0.4819]], "relaxed_in": "r²SCAN", "starting_structure": "a measured one from the Crystallography Open Database"}, "values": {"r²SCAN_gap_without_the_coupling_eV": 1.47, "r²SCAN_gap_with_the_coupling_eV": 1.47, "valence_top_at": "near k = (0, 0.39, 0)", "conduction_bottom_at": "Γ", "valence_spin_splitting_meV": 0, "valence_spin_splitting_coefficient_α_eV_Å": 0, "conduction_spin_splitting_meV": 0, "conduction_spin_splitting_coefficient_α_eV_Å": 0}, "ground_state": {"method": "r²SCAN", "program": "dft", "energy_above_hull_meV_per_atom": 0, "magnetic_order": "none"}, "notes_on_the_results": {"notes": ["Without the coupling, neither edge is a threefold level that lies clear of the other bands, so no split-off energy is given."]}, "run_times": {"this_property": ["r²SCAN+SOC single point with band energies (16 atoms, 36 k-points, with a search for the band edges over many further k-points): 15 s on 16 vCPUs (AMD EPYC)."]}}